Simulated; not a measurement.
{"formula": "TlS", "space_group": "I4/mcm", "property": "band gap", "method": {"name": "HSE06, without phonons or spin–orbit coupling, but for the values that name the coupling", "program": "dft", "known_error": "In our tests on 150 semiconductors to which it gave 1 to 4 eV, HSE06 missed the measured gap by 0.3 eV on average, and was up to about 1 eV too narrow in ionic ones."}, "notes": ["HSE06's band edges were sought on its k-mesh, at points where the ground state's bands lie at or near their edges, and where its own levels pointed to a narrower gap. So a place that symmetry doesn't fix is usually taken from those bands, and is only rough.", "The change that spin–orbit coupling makes to the gap is from HSE06 made self-consistent with it.", "Coordinates of k are in the reciprocal axes of the conventional cell."], "values": {"band_gap_eV": 1.07, "gap_type": "indirect", "valence_top_at": "zone-boundary point k = (1, 0, 0)", "conduction_bottom_at": "near k = (0.5, 0.5, 0.26)", "least_direct_gap_eV": 1.48, "least_direct_gap_at": "zone-boundary point k = (1, 0, 0)", "band_gap_with_spin_orbit_eV": 1.04, "least_direct_gap_with_spin_orbit_eV": 1.24}, "measured": ["Measured: band gap 0.9 eV.", "Measured on TlS (α-NaFeO2 type, R-3m): optical gap 1.0 eV (normal conditions, approximate, optical absorption).", "Measured on TlS (TlS II, α-NaFeO2 type, R-3m): optical gap 1.0 eV (298 K, high-pressure phase retained at ambient pressure, uncertainty 0.1 eV, optical absorption)."], "structure": {"cell": {"a": 7.761, "c": 6.855}, "sites": [["Tl", "4a", 0, 0, 0.25], ["Tl", "4b", 0, 0.5, 0.25], ["S", "8h", 0.1745, 0.6745, 0]], "relaxed_in": "r²SCAN+rVV10", "starting_structure": "a measured one from the Crystallography Open Database"}, "ground_state": {"method": "r²SCAN+rVV10", "program": "dft", "energy_above_hull_meV_per_atom": 0, "band_gap_eV": 0.6, "band_gap_with_spin_orbit_eV": 0.58, "magnetic_order": "none"}, "run_times": {"this_property": ["HSE06 single point with band energies, 2 runs (8 atoms): 9 s (3×3×3 k-mesh, bands at 2 k-points) and 18 s (5×5×5 k-mesh, bands at 5 k-points) on 16 vCPUs (AMD EPYC).", "HSE06+SOC single point with band energies (8 atoms, 3×3×3 k-mesh, bands at 2 k-points): 49 s on 16 vCPUs (AMD EPYC).", "Together these used 20 vCPU-minutes."]}}